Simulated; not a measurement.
{"formula": "La2CoZn16", "space_group": "R3m", "property": "electric field gradients and quadrupole couplings", "method": {"name": "r²SCAN", "program": "dft", "known_error": "In our tests on 74 crystals, none a known magnet or with a U, 83 quadrupole couplings lay typically 10% from the measured ones, but small ones can be far off, and in four salts with nearly degenerate d orbitals Fe's Mössbauer splittings were mostly 1.6 to 3 times too large."}, "notes": ["The gradients are those of the magnetic state, whose order, uneven filling of the orbitals or slight distortion can give a site a gradient or an asymmetry that the structure's symmetry forbids.", "The remaining notes are on the crystal's structure and ground state.", "r²SCAN puts the magnetic metals Cr, Fe and Co too low in energy beside many of their compounds, so one that has been made can seem unstable, most of all where that element is among its competing phases.", "r²SCAN can give a metal moments that are too large, or that the real one lacks, and can choose the wrong order."], "caution": "Some of these results are doubtful; see the notes after them.", "structure": {"cell": {"a": 8.991, "c": 13.153}, "sites": [["La", "3a", 0, 0, 0], ["La", "3a", 0, 0, 0.3279], ["Co", "3a", 0, 0, 0.5661], ["Zn", "3a", 0, 0, 0.7591], ["Zn", "9b", 0.1613, 0.8387, 0.495], ["Zn", "9b", 0.1658, 0.8342, 0.1503], ["Zn", "9b", 0.169, 0.831, 0.8417], ["Zn", "18c", -0.0001, 0.2843, 0.6615]], "relaxed_in": "r²SCAN", "starting_structure": "a guess, made by putting other elements into a known structure and scaling its cell"}, "values": {"sites": null}, "ground_state": {"method": "r²SCAN", "program": "dft", "energy_above_hull_meV_per_atom": 32, "magnetic_order": "antiferromagnetic"}, "notes_on_the_results": {"notes": ["The gradients are for atoms at rest. Vzz is the tensor's principal value of largest size, in 10²¹ V/m², and η its asymmetry. C_Q is the size of eQVzz/h, for ⁵⁹Co, which has spin 7/2 and Q = +420 mb (Stone, IAEA, INDC(NDS)-0833, 2021). A site's number counts its element's sites in the structure's order. None is given as a value, since a gradient at Co didn't settle.", "The gradient at Co didn't settle, since its Vzz of about +3.19 changes by 3.92 on a coarser mesh of k-points.", "Vzz at other sites: La1 −0.95, La2 −3.50, Zn1 −3.93, Zn2 +1.99, Zn3 −2.44, Zn4 +1.65, Zn5 −2.75. Vzz at La1 and Zn4 is unsure, since it changes much with the k-points.", "At another element's site that isn't called unsure, a coarser mesh of k-points may change the gradient by up to a quarter, or by 0.04 × 10²¹ V/m² where it is small."]}, "run_times": {"this_property": ["r²SCAN single point with electric field gradients (38 atoms, 180 k-points, spin-polarised): 40 min on 16 vCPUs (Intel Xeon).", "r²SCAN single point with electric field gradients (38 atoms, 90 k-points, spin-polarised): 34 min on 32 vCPUs (Intel Xeon).", "Together these used 29 vCPU-hours."]}}